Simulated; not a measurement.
{"formula": "GdCu2O4", "space_group": "I4_1/a", "property": "relaxed structure and formation energy", "method": {"name": "r²SCAN", "program": "dft", "known_error": "On oxides and halides in our tests, it missed measured formation enthalpies by 0.07 eV per atom and volumes by 1% on average. Its competing phases and elements may have used one too. Put on one zero, their energies agreed within 0.13 meV per atom in nine of ten, but about one magnetic run in fifty ended in another state."}, "notes": ["A learned potential took the relaxation's first steps, and DFT finished it. No distortion of lower symmetry was looked for, except any that an order of spins or orbitals brings, so the crystal may be unstable against one.", "The hull is built from a list of measured and predicted phases of these elements, in the same method. Most of those were relaxed by a learned potential and then loosely by DFT, which in a few left the potential's cell as it was.", "In our tests the cohesive energies of 22 transition metals missed by 0.4 eV per atom on average, and a compound carries its elements' errors in proportion.", "The formation energy is relative to ferromagnetic hcp Gd, fcc Cu and O₂ molecules.", "r²SCAN can choose the wrong magnetic order, or give one to a crystal that really has none."], "caution": "Some of these results are doubtful; see the notes after them.", "values": {"formation_energy_eV_per_atom": -1.864, "energy_above_hull_meV_per_atom": 0, "cohesive_energy_eV_per_atom": 5.17, "band_gap_eV": 0.42, "gap_is_direct": false, "least_direct_gap_eV": 0.47, "density_g_per_cm3": 7.43, "volume_Å3_per_atom": 11.12, "magnetic_order": "antiferromagnetic", "kind_of_order_is_decided_in_this_method": false, "net_moment_μB_per_formula_unit": 0.0, "dimensions_of_bonding": 3, "is_polar": false, "nearest_neighbours_Å": {"Cu–O": 1.88, "Gd–O": 2.41}, "neighbours": {"Gd": "8 O at 2.41 Å [distorted GdO₈ triangular dodecahedron]", "Cu": "4 O (2 at 1.88 and 2 at 1.90 Å) and 2 Cu at 2.85 Å [CuO₄ square, angles 86 to 94°]", "O": "2 Cu at 1.88 and 1.90 Å (112° apart) and 2 Gd at 2.41 Å"}, "shortest_distances_of_other_pairs_Å": {"Gd–Cu": 3.4, "Gd–Gd": 3.72}, "lowest_mixture_of_other_formulas": [{"formula": "GdCuO3", "space_group": "Pnma", "share_of_atoms": 0.714, "formation_energy_eV_per_atom": -2.214, "structure_is_by_analogy": true}, {"formula": "CuO", "space_group": "C2/c", "share_of_atoms": 0.286, "formation_energy_eV_per_atom": -0.771, "structure_is_from": "the Materials Project"}], "energy_above_that_mixture_meV_per_atom": -63}, "structure": {"origin_choice": 2, "cell": {"a": 5.692, "c": 9.613}, "sites": [["Gd", "4a", 0, 0.25, 0.125], ["Cu", "8d", 0, 0, 0.5], ["O", "16f", 0.145, 0.0365, 0.3238]], "relaxed_in": "r²SCAN", "before_relaxation": {"source": "a calculated one from the Alexandria database", "space_group": "I4_1/a", "origin_choice": 2, "cell": {"a": 5.75, "c": 9.694}, "sites": [["Gd", "4a", 0, 0.25, 0.125], ["Cu", "8d", 0, 0, 0.5], ["O", "16f", 0.1469, 0.0381, 0.3236]]}}, "notes_on_the_results": {"notes": ["Another structure of this formula, one from the Materials Project in space group C2/c, is level with the crystal, and has nearly the same volume.", "The relaxed crystal is itself among the listed phases, one built by analogy with a form of DyCu₂O₄.", "The magnetic order is undecided, since the runs disagree on how the lowest states rank.", "In its magnetic order, a distortion strains the crystal by up to 1.7% and shifts atoms by up to 0.05 Å, which is averaged out in the structure that is given. Before that averaging, half of Cu has 4 O (2 at 1.84 and 2 at 1.86 Å) and half has 4 O (2 at 1.92 and 2 at 1.94 Å); Gd has 8 O at 2.40 to 2.43 Å.", "The band gap is indirect, from a point near k = (0.13, 0.24, 0.72) to the zone-boundary point k = (0, 0, 1). The least direct gap lies at the zone-boundary point k = (0, 0, 1). Here k is in the reciprocal axes of the conventional cell.", "Without a U, the gap in r²SCAN of a compound with moments on an open d shell can be several times too narrow."]}, "run_times": {"relaxation_and_ground_state": ["The learned potential PET-OMat, first guess at the structure, which DFT may not use (14 atoms): 11 s on 4 vCPUs (Intel Xeon).", "r²SCAN single point, 4 runs (14 atoms, spin-polarised): from 14 s (4×4×4 k-mesh) to 21 s (6×6×6 k-mesh, light settings) on 4 vCPUs (AMD EPYC), summing to 68 s.", "r²SCAN single point, 14 runs (spin-polarised): from 16 s (14 atoms, 576 k-points) to 64 s (28 atoms, 108 k-points, light settings) on 16 vCPUs (AMD EPYC), summing to 6.6 min.", "r²SCAN relaxation, 3 runs (14 atoms, 245 k-points, spin-polarised): from 15 s (5 steps) to 2.1 min (8 steps) on 16 vCPUs, summing to 3.2 min.", "r²SCAN single point, 3 runs (14 atoms, 6×6×6 k-mesh, spin-polarised, light settings): 36 to 65 s each on 16 vCPUs (AMD EPYC), summing to 2.5 min.", "r²SCAN single point with band energies, 2 runs (14 atoms, 245 k-points, spin-polarised): 41 s (bands at 37 k-points) and 69 s (bands at 397 k-points) on 16 vCPUs (AMD EPYC).", "Together these used 3.8 vCPU-hours."]}}